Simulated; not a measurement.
{"formula": "Mn3Sn", "space_group": "P6_3/mmc", "property": "the elastic constants, and the bulk, shear and Young's moduli", "method": {"name": "small strains, starting from the crystal as relaxed in optB86b-vdW", "program": "VASP 6.6.1", "run_in": "optB86b-vdW", "as_run": ["VASP strained the relaxed crystal, in optB86b-vdW."], "in_general": "The cell is strained slightly along each independent direction, its atoms are relaxed, and the elastic constants are read from the stresses, in the ground state's own method and magnetic order. The moduli are Hill's means for a dense polycrystal at 0 K. They say how a perfect crystal gives at first, and nothing of when it yields or breaks. Our DFT code, VASP or ABINIT gives the forces and stresses, and our own scripts fit the constants to them. Outside our DFT code they also relax the atoms, and they correct VASP's stress for its cutoff.", "caveats": ["Real crystals have a little extra Mn on the Sn sites. This is the ideal Mn₃Sn."]}, "notes": ["VASP strained the relaxed crystal, in optB86b-vdW."], "structure": {"cell": {"a": 5.444, "c": 4.337}, "sites": [["Mn", "6h", 0.8457, 0.6914, 0.25], ["Sn", "2c", "1/3", "2/3", 0.25]], "relaxed_in": "optB86b-vdW", "starting_structure": "a measured one from the Crystallography Open Database"}, "values": {"bulk_modulus_in_GPa": 123, "shear_modulus_in_GPa": 55, "Young's_modulus_in_GPa": 144}, "notes_on_the_results": {"notes": ["Elastic constants in GPa (atoms relaxed under strains of about 2%, x along a and y in the plane of a and b, averaged over magnetic domains): C₁₁ = 226, C₁₂ = 89.7, C₁₃ = 59.3, C₃₃ = 241, C₄₄ = 34.4.", "A polycrystal, by Hill's mean: bulk modulus 123 GPa, shear modulus 55.3 GPa, Young's modulus 144 GPa, Poisson's ratio 0.30."]}, "run_times": {"this_calculation": ["The learned potential PET-OMat, finite-difference Hessian to precondition DFT's relaxation, 7 runs (16 atoms): 13 to 16 s each on 4 vCPUs (Intel Xeon), summing to 1.7 min.", "VASP, optB86b-vdW relaxation in a fixed cell for the elastic constants, 7 runs (16 atoms, 858 k-points, spin-polarised): from 46 min (2 steps) to 5.1 h (9 steps) on 32 vCPUs, summing to 24 h.", "Together these used 776 vCPU-hours."]}}